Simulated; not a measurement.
{"material": "amorphous Al₂₁Si₁₀Te₆₉ oxide", "nominal_atomic_percent": {"Al": 7.25, "O": 65.46, "Si": 3.45, "Te": 23.83}, "how_its_cells_were_made": "The learned potential PET-MAD-S 1.6 cooled 6 melts of about 101 atoms (starting temperature 2900 to 3100 K) at 63 to 69 K/ps, with its pressure corrected to DFT's, to 45% of their starting temperature, and then to 300 K in a few ps. VASP, in r²SCAN+rVV10 without spin, then relaxed each glass's atoms and volume at 0 K. Springs kept the hot anions from pairing. So fast a quench leaves more disorder than a real glass has, and the composition may really crystallise or unmix.", "cell": "Number 3 of 6. One cell's values scatter about the glass's.", "atoms_in_the_cell": {"Al": 8, "O": 66, "Si": 3, "Te": 24}, "structure": {"method": "A learned potential's quench, last relaxed in r²SCAN+rVV10 by our DFT code.", "cubic_cell_side_angstrom": 11.488, "positions_angstrom": {"Al": [[8.01, 6.0, 8.46], [10.27, 3.73, 3.41], [1.13, 10.77, 6.5], [8.06, 5.51, 5.08], [1.82, 4.1, 11.05], [4.12, 10.02, 7.83], [7.88, 4.02, 2.05], [0.57, 1.33, 4.11]], "O": [[1.05, 0.96, 2.4], [4.87, 2.02, 10.88], [8.71, 9.73, 3.85], [8.04, 7.72, 7.74], [9.55, 3.24, 1.79], [7.21, 1.08, 10.2], [7.17, 3.28, 0.47], [8.32, 4.24, 9.0], [2.33, 11.27, 0.43], [2.07, 3.35, 6.72], [4.46, 4.21, 9.22], [8.7, 0.35, 5.5], [10.37, 0.07, 10.51], [10.4, 7.02, 0.77], [5.69, 9.08, 8.26], [0.83, 5.49, 11.43], [6.49, 4.79, 5.26], [8.83, 5.49, 6.72], [6.18, 8.38, 3.02], [8.83, 4.67, 3.73], [2.8, 5.26, 2.72], [6.24, 6.0, 8.49], [3.66, 0.61, 3.83], [5.36, 0.01, 8.64], [11.03, 11.17, 4.1], [7.56, 9.38, 1.14], [3.68, 6.63, 8.86], [1.52, 6.94, 4.5], [6.3, 11.33, 4.22], [1.49, 0.69, 5.51], [11.29, 4.8, 5.57], [0.3, 4.57, 3.06], [5.16, 6.14, 10.97], [1.3, 6.81, 7.42], [10.53, 2.16, 4.12], [0.89, 8.67, 0.97], [8.42, 11.3, 8.11], [11.14, 11.15, 7.39], [0.81, 9.58, 10.0], [4.9, 10.6, 2.13], [10.66, 7.43, 5.82], [10.81, 3.32, 7.97], [1.05, 9.32, 5.56], [4.33, 3.39, 4.52], [8.7, 6.64, 10.03], [1.41, 2.45, 0.12], [3.28, 1.83, 8.7], [7.18, 9.69, 6.08], [9.92, 2.67, 10.51], [6.38, 2.17, 5.52], [5.66, 10.67, 11.22], [2.4, 10.79, 7.7], [3.53, 9.81, 9.64], [2.89, 7.05, 0.79], [7.87, 7.23, 4.7], [8.04, 5.64, 1.23], [4.69, 10.91, 6.17], [8.45, 0.85, 0.95], [1.93, 2.63, 4.12], [9.89, 9.19, 8.97], [6.58, 3.32, 3.04], [3.55, 8.53, 6.84], [1.58, 4.05, 9.32], [3.38, 4.25, 0.32], [11.2, 8.46, 3.45], [10.6, 10.53, 1.55]], "Si": [[0.39, 8.03, 4.9], [5.99, 3.43, 4.55], [4.96, 5.75, 9.42]], "Te": [[9.21, 0.11, 3.7], [10.51, 9.68, 10.73], [2.51, 1.43, 1.3], [6.54, 1.54, 0.51], [3.24, 1.96, 5.35], [3.11, 6.74, 7.05], [5.69, 9.19, 1.08], [6.77, 10.68, 9.61], [10.83, 5.88, 6.98], [9.42, 5.61, 11.42], [8.08, 8.14, 2.99], [4.17, 5.7, 1.18], [10.15, 1.53, 0.57], [5.03, 2.39, 9.04], [9.58, 10.08, 7.29], [4.59, 10.45, 4.11], [1.35, 2.57, 8.24], [9.21, 2.65, 8.71], [6.68, 0.27, 6.1], [0.92, 6.74, 1.37], [2.12, 10.97, 9.76], [1.74, 4.92, 4.25], [6.49, 8.11, 6.8], [0.59, 9.91, 2.49]]}}, "density": {"method": "The volume that VASP's r²SCAN+rVV10 gave after the learned potential's quench.", "known_error": "It was 4% from the measured density (root mean square) in 45 oxide glasses and dense films.", "g_per_cm3": 4.84}, "thermal_conductivity": {"method": "Calculated by the harmonic theory of Allen and Feldman, in r²SCAN+rVV10 without spin, by our plane-wave PAW DFT code. That relaxed the cell's atoms again at its volume, to 0.003 eV/Å, and found its force constants by perturbation theory, at 500 eV and Γ. They were interpolated to 4×4×4 wavevectors, with the long-ranged forces of the Born charges. A mode's diffusivity sums its couplings to the others by the heat flux, and we gave that sum's delta function a Gaussian's standard deviation of 1.1 meV, which is four spacings of the lower half of the modes. The modes have Bose–Einstein statistics, and the structure is frozen at every temperature. Anharmonicity, the long free paths of sound waves, any electrons' heat and a film's interfaces are left out.", "known_error": "It usually reads low, and it failed its check on films. For about 55 bulk oxide glasses at room temperature, it gave a median 0.8 of the measured value, and 0.65 to 1.1 for eight in ten. About a quarter of those were measured as diffusivities, which we multiplied by our own heat capacities. For 19 oxide and nitride films the median was 0.8 too, but that range was 0.5 to 1.6, and it predicted the changes between one laboratory's films no better than assuming none. In–Zn and In–Ga–Zn oxides read 0.45 to 0.75, and no oxide of Hf or Zr could be checked. Other temperatures are nearly unchecked, and the cold values can be much lower still, as Si₃N₄'s was at 100 K.", "at_300_k_w_per_m_k": 0.557, "along_x_y_and_z_at_300_k_w_per_m_k": [0.571, 0.526, 0.574], "by_temperature_w_per_m_k": {"100 K": 0.301, "150 K": 0.399, "200 K": 0.469, "250 K": 0.52, "300 K": 0.557, "400 K": 0.605, "500 K": 0.632, "600 K": 0.648}}, "dielectric_response": {"method": "Perturbation theory in r²SCAN+rVV10 by our DFT code, on a shifted 2×2×2 mesh, with the ions' part from the harmonic modes at Γ. One soft mode can dominate that part in a cell.", "known_error": "These weren't themselves checked against measurements. In 356 oxide cells both constants were a median 2% above those of a method in VASP, whose static constant erred by about 25% against measured oxides. That one was 1.6 to 1.8 times too high for five of nine films with much La or Zr, and only 0.4 to 0.6 of the four highest measured constants, those of Nb₂O₅, SrTa₂O₆, LaLuO₃ and a bismuth borate.", "electronic_dielectric_constant": 3.83, "static_dielectric_constant": 13.5, "mean_born_charges_e": {"Al": 3.15, "O": -2.03, "Si": 3.73, "Te": 4.06}}, "run_times": ["r²SCAN+rVV10 relaxation, perturbation theory with a field and Allen–Feldman sums in our DFT code (101 atoms): 622 s on 16 vCPUs (AMD EPYC)."]}